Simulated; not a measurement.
{"film": "TiSi", "face": "TiSi(210)", "precursor": "TiBr4", "co_reactants": ["SiH2I2"], "about": "A calculated cycle of thermal atomic layer deposition (ALD), in growth on one face of the film itself, so it says nothing of nucleation on another material. Its values are calculated, and use a measurement only where they say so. The precursor and the process may never have been tried, and volatility wasn't calculated. * marks an adsorbed species, (g) a gas and (s) a solid. Formulas show which atoms are joined, and no multiple bonds.", "caveat": "In rev-vdW-DF2's tests of this slab with Cl, CO and an adatom, a finer k-mesh than the energies' moved an energy of adsorption by up to 0.005 eV (0.3%), a wider cell (where the site was the same) by 0.006 eV (0.4%), and more held layers by 0.03 eV (1.6%), where the percentages are of those energies' mean size.", "series": ["Thermal ALD on TiSi(210) with SiH2I2, in which the metal's precursor changes", "Thermal ALD on TiSi(210) from TiBr4, in which the co-reactant changes", "Thermal ALD from TiBr4 and SiH2I2, in which the film or its face changes"], "conditions": "TiBr4 at 10 Pa for 2 s, then SiH2I2 at 100 Pa for 10 s, each followed by 5 s in vacuum.", "method": {"slab": "The slab was cut from the crystal at rev-vdW-DF2's lattice (a = 6.520, b = 3.632, c = 4.994 Å), and is 8.2 Å thick, with its lowest 56% of atoms held and Si outermost. In rev-vdW-DF2 it had the lowest surface energy of 38 endings of 9 low-index faces that aren't polar, each in its smallest cell, at chemical potentials midway between those of the film's equilibria with its two neighbouring solids.", "dft": "Plane-wave PAW DFT in our DFT code. Each adsorbed fragment and each step was calculated alone on a slab about 11 to 14 Å wide. Learned potentials proposed poses and paths, and rev-vdW-DF2 gave the structures and the adsorbates' harmonic vibrations. r²SCAN+rVV10, optB88-vdW and RPBE are single points on those. optB88-vdW is close kin to rev-vdW-DF2, so their agreement shows little. RPBE has no dispersion, and can leave a molecule unbound on those structures, which acts as a false barrier to its landing, so its kinetics means little for bulky precursors.", "network": "The steps were listed by rule: the loss of each ligand, the scissions of small fragments, chosen transfers of H and of ligands, and the ways to volatile products. A step outside that list may be faster. A metal complex or silane that any of our cycles doses is taken only in the pose in which it lands, even where a step makes it on the face. Some have a form that is lower by 0.2 to about 2 eV, so such a step can be far too slow.", "rates": "Harmonic transition-state theory, on the adsorbates' own modes less a saddle's lowest, with those under 50 cm⁻¹ raised to that, and ideal gases with their full entropy. There's no tunnelling, and equivalent paths count once. Diffusion and a molecule's landing in its adsorbed state are assumed to have no barrier. An atom joins or leaves a solid, with no barrier, as a bare adatom. On a flat face a lone one usually lies well above the solid, so the last ligand may leave more easily at a real step or island. A metal atom can also do so with one of the face's O, as at a kink, and in a further run with one halogen. Either can give etching, which may or may not be real. Where DFT's layers of a compound film's own elements, or of Al or Zn, gather into islands, atoms also pass straight between those and the solids, which can speed etching as well as growth, though a step's values are a lone adatom's. Other atoms first have to leave theirs.", "simulation": "Our own mean-field rate equations, with 15 sites a nm² and nothing fitted to measurements, ran from the clean face for up to 100 cycles. Residues can go on building up for thousands, so even a growth that isn't marked as still changing may later fall, or stop. By-products never return, one with a metal, Si or B but no C or H leaves no faster than its vapour pressure in that functional allows (where it isn't also a reactant, and the calculated solids and 100 Pa of O2 can make it up; RPBE's is often many powers of ten above the others', and can give false etching), and the face keeps its structure. In a cycle, residues stay on top and block the face, and a solid that their chemical potentials favour is only noted. The precursor was also run by itself, on the steps that all its cycles on this face share, and once more with its metal's carbides, nitrides, oxides and phosphides free to grow and one atomic layer of the film within reach. Any carbon of its own can also become graphite, with no barrier, in a third such run, and in no other. In those three its own O, and its N except on a nitride, are crowded as its other fragments are. No other solid has a surface of its own, so the model can miss the growth of an oxide that ends a real window. The cycles ended sooner only where they repeated exactly, or were very slow to integrate. Any others are marked as still changing if their deposit varied by over 5% plus 0.005 atoms a nm² in the last 30, unless they swing. A swing's mean can depend on the time steps. The metal and each calculated compound of the film's two elements can grow, with no barrier to nucleation or to mixing, though a bare metal atom reaches a compound only through its pure solid, and one atomic layer of the earlier film can react in each cycle, or in the whole of a reactant's run by itself. Many windows rest on that depth. Si or B that nothing takes up stays adsorbed, so its dose limits itself by assumption. Bare foreign adatoms that are under 1e-20 a site name no solid, unless the face also holds islands of them, or bare carbon chains. A gas whose solids weren't calculated is assumed to have another halide's vapour pressure: TiI3 takes TiBr3's and TiI4 takes TiBr4's. In rev-vdW-DF2 at 300 °C, 37 pairs of one metal's like chlorides, bromides and iodides, of which at least one was under 100 Pa, differed by a mean 0.8 powers of ten (6% of the free energy of vaporisation), and Mo's and Rh's fluorides by up to 4.", "crowding": "A fragment's binding weakens as in DFT's layers of it, or of one with the same two or more atoms other than H, and steeply beyond the densest, which a small cell can make too sharp for a large ligand. Any other, and NH3, is raised by the layer's spreading pressure times its van der Waals footprint, and if it's volatile by at most its binding. Any attraction in DFT's layers is left out, unless single atoms gather into islands. A gas with a calculated vapour pressure counts as volatile above 1e-4 Pa, a sharp switch that can itself start or stop the growth. Only this cycle's own layers lend their curves, so another cycle on this face may crowd the same fragment differently. A molecule that may lie on top of the layer takes almost no room, so one that evaporates slowly can pile up past a layer. A metal complex's saddle is raised as its reactants are, and any other by the mean of its two sides. There are no hydrogen bonds between unlike species, so NH3 and H2O are hindered too much. In 5678 of our rev-vdW-DF2 calculations of a fragment or a saddle in a layer of another, made after this rule was chosen, the mean rise was 0.52 eV, and 0.80 eV by this rule, whose mean error was 0.50 eV (77% of the rises' mean size). 40% of those layers were of O, CO, Cl or F, and 75% on pure metals. A full layer can jam, since a step's products need their whole size in it, which can give a false lack of growth. Growth can be very sensitive to those sizes: making one residue 7% smaller cut one cycle's a hundredfold, and giving fragments that differ only in H their own sizes, in place of one, moved some onsets by over 200 K, in several functionals alike. The model also assumes that H crowds only H, that bare metal atoms crowd only each other, that a co-reactant's own O, N, halogen, Si, B, Al or Zn species crowd only each other (but for O beside a halide or oxide precursor), and that all the rest crowd each other. In DFT's layers those groups do crowd each other. The assumption stands in for a real layer's defects and for reactions on top of it, so the groups' amounts can add up to more than a real face holds. One further run has a single group."}, "checks_against_measurements": ["This model missed our pass mark against published processes (70% of each outcome right, and temperatures within 50 K, better than guessing their median and 75% in order). So did an earlier version, whose cases guided its changes. It ran at its own doses, on flat faces, and is fitted to no case, but wasn't built blind to any. Growth counted, self-limited or not, at any temperature that the paper tried, unless one foreign solid stayed favoured. The figures are rev-vdW-DF2's. Its new cases are too few for a pass. Of 6 processes that grew the metal, it grew it in 3, but all of those are just old cases with one more dose. In 6 that grew an oxide or a nitride, it grew no metal, but nothing else either. For 7 precursors, its temperatures of decomposition were a mean 219 K from the published ones (42% of the absolute temperature; +162 K with its sign), or 120 K (23%; +40 K) if their carbon can become graphite, against 85 K for guessing their median. Many of the published ones are only upper bounds, and one is disputed. On the old cases, which are no test of the changes, it grew the metal in 19 of the 24 that did (RPBE in 4, and rev-vdW-DF2 in 2 if every adsorbate crowds every other), and wrongly in 3 of the 11 that didn't. It was off by 78 K (16%; +58 K) in 18 lowest reported temperatures of growth, against 47 K for guessing, and by 267 K (50%; +255 K) in 8 of decomposition, or 126 K (24%; +37 K) with graphite, against 86 K. Temperatures outside 50 to 650 °C count as those ends, and without graphite 9 of the 15 precursors didn't decompose below 650 °C. Most of the processes that grew the metal burn the ligands of Ru, Rh or Ir, and none confirms the model's growth from a chloride, or of a silicide or an aluminide.", "The model also missed our pass mark on published processes for Co, Cu, Ni, Pt, W and four nitrides, with no silicide or aluminide among them. They were listed beforehand, but the model was then changed after runs on closely related cycles, and a few weren't calculated. In rev-vdW-DF2 it grew the metal in 13 of 15 that did (7 if every adsorbate crowds every other, and 4 in RPBE), though two of those were only a Cu precursor's own decomposition. The count stayed at 13 until more of nitrogen's steps were added, which made it 14, but that came after these results had been seen, so the gain is no test. It grew the metal in just 2 of 12 more that had been set aside as poorer tests. It grew a conducting nitride in 2 of 10 that did, and only from 450 °C. Of 28 that gave an oxide, another nitride or nothing, it wrongly grew the conductor in 11 (4 with that crowding), and nothing in 14. With O₂ or O₃ as the only co-reactant, all 12 processes of Co, Cu, Ni and W really gave oxides, but it gave the metal in 7. It was off by a mean 122 K (23% of the absolute temperature; +89 K with its sign) in 11 lowest reported temperatures of growth, most of all on the nitrides, against 79 K for guessing their median. In 11 temperatures of decomposition, many only bounds and none on Cu or Ni, it was off by 264 K (51%; +264 K), or 135 K (26%; +84 K) with graphite, against 66 K. Those figures count as 650 °C the 2 that didn't grow below that, and the 7 that didn't decompose (1 with graphite).", "Against the tabulated enthalpies of 26 whole reactions of 12 precursors (halides, carbonyls and RuO₄), for each molecule of precursor, the mean absolute error was 1.57 eV (47% of the mean size) in rev-vdW-DF2, 1.59 (47%) in r²SCAN+rVV10, 1.94 (57%) in optB88-vdW and 1.76 (52%) in RPBE. Every one was too far uphill in every method, so the methods' spread doesn't show this error. VASP repeated three of them in all but RPBE, and was a further 0.05 to 0.36 eV uphill (2% to 13% of the error). In rev-vdW-DF2, 93 differences between them of over 0.3 eV (5.1 on average) were 15% off, and 95% had the right sign. So rev-vdW-DF2 missed our pass mark (0.5 eV and 15%). For 3 that burn two precursors' ligands, the mean absolute error was 5.53 eV (8.9% of the mean size) in rev-vdW-DF2, 4.46 (7.1%) in r²SCAN+rVV10, 5.67 (9.1%) in optB88-vdW and 4.88 (7.8%) in RPBE. So rev-vdW-DF2 missed our pass mark (the same).", "Against 15 barriers of small molecules on Ru, Rh, Ir and NiAl, derived from measurements (three are those of functionals that match molecular beams, one of them RPBE), the mean absolute error was 0.41 eV (46% of the mean size) in rev-vdW-DF2, 0.50 (55%) in r²SCAN+rVV10, 0.35 (39%) in optB88-vdW and 0.16 (18%) in RPBE. On average rev-vdW-DF2 put the 7 from the gas 0.56 eV (77%) too low, the 5 splittings on the surface 0.29 eV (31%) too low and the 3 recombinations 0.28 eV (22%) too high. In rev-vdW-DF2, 29 differences between them of over 0.2 eV (0.87 on average) were 58% off, and 86% had the right sign. So rev-vdW-DF2 missed our pass mark (0.2 eV and 25%, with differences under 50% off and 85% right in sign). RPBE met it. Trends between faces are barely tested. No measured case had a halogen, a precursor or a large ligand, or was on Mo or a silicide.", "Against 9 binding energies of H, O and small molecules on Ru, Rh and Ir, derived from measurements, the mean absolute error was 0.33 eV (29% of the mean size) in rev-vdW-DF2, 0.49 (43%) in r²SCAN+rVV10, 0.33 (29%) in optB88-vdW and 0.29 (25%) in RPBE. In rev-vdW-DF2, all of them were too strong. RPBE's error is mostly that of NH₃ and two alkanes, which it binds too weakly or not at all. In rev-vdW-DF2, 7 differences between them of over 0.2 eV (0.61 on average) were 25% off, and 100% had the right sign. So rev-vdW-DF2 missed our pass mark (0.2 eV and 25%, with differences under 50% off and 85% right in sign). Trends between faces are barely tested. No measured case had a halogen, a precursor or a large ligand, or was on Mo or a compound."], "this_network": {"fragments": 48, "steps": {"with a saddle": 54, "with no saddle on their lowest proposed path": 10, "with an estimated top": 1, "dropped, since a fragment of theirs falls apart by itself": 3}, "layers": 7}, "how_steps_are_given": "Each functional's list is the reaction energy and the barrier (electronic, in eV), and log10 of the rate constant per second at 200, 300 and 400 °C. All are for the bare face, and count from reactants that lie apart, so crowding changes them. A rate is the constant times each reactant's coverage, and a landing's is for one site at its dose's pressure. The bonds and the prefactor are rev-vdW-DF2's, and the prefactor goes with the electronic barrier at 300 °C. The lists of fastest steps rank only scissions, chosen transfers and desorption, and not additions or most other reverse steps, which may be faster.", "cycle": {"simulation": "rev-vdW-DF2's at 425 °C", "outcome": "self-limited growth, off the film's composition", "its last cycle's balance for each Ti atom, to two figures, without traces but with side reactions, which an endless supply of gas can make huge": "8.9 TiBr4(g) + 60000 SiH2I2(g) → 0.98 TiSi2(s) + 7.9 TiBr3(g) + 3.2 SiBrI3(g) + 36 SiI4(g) + 940 SiHI3(g) + 2.4 SiBr2(g) + 58000 SiI2(g) + 1200 SiH3I(g) + 58000 H2(g) + 71 I2(g) + 4 HBr(g) + 68 HI(g) + 3.9 I(g)", "route": "One closed route along that cycle's net flows, for one unit of TiSi2. Others run beside it, so its net reaction needn't be the balance.", "net": {"reaction": "TiBr4(g) + 6 SiH2I2(g) → TiSi2(s) + 4 SiBrI3(g) + 6 H2(g)", "electronic energy, and free energy at 200, 300 and 400 °C with each gas at 1 bar, in eV": {"rev-vdW-DF2": [-0.14, -1.35, -1.56, -1.79], "r²SCAN+rVV10": [0.2, -1.01, -1.22, -1.45], "optB88-vdW": [0.4, -0.81, -1.03, -1.25], "RPBE": [0.98, -0.23, -0.44, -0.67]}, "agreement": "The functionals agree on the sign at 300 °C, where they differ by up to 1.12 eV, or 105% of its mean size.", "by_other_methods": {"about": "Enthalpy at 298 K, partly from measurement. The gases and the solid's free atoms are in each method, in Gaussians, with rev-vdW-DF2's vibrations. The atoms condense by their elements' measured enthalpies of sublimation (CRC Handbook, 2000), and a compound forms from its elements in rev-vdW-DF2. It has no spin–orbit coupling, whose lowering of a heavy atom would put deposition further downhill. No rate or simulation uses it. Against the tabulated enthalpies of 12 reductions of gaseous halides and oxides by H₂, the mean absolute error was 0.46 eV (20% of the mean size) in ωB97M-V, 0.55 (23%) in ωB97M(2) and 0.35 (15%) in CCSD(T). So ωB97M-V missed our pass mark (0.5 eV and 15%). On the 26 reactions by which the slabs' methods were checked, the mean absolute error was 0.72 eV (21% of the mean size) in ωB97M-V, 0.85 (25%) in ωB97M(2) and 0.32 (9.4%) in CCSD(T). On the 3 that burn ligands, the mean absolute error was 1.68 eV (2.7% of the mean size) in ωB97M-V, 1.68 (2.7%) in ωB97M(2) and 0.32 (2.1%) in CCSD(T) (on the 1 that gave a value). No scored case had Rh or Ir.", "enthalpy_at_25_°C_eV": {"CCSD(T)": -0.69, "ωB97M-V": -1.11, "ωB97M(2)": -0.56}}}, "doses": [{"dose": "TiBr4", "sum": "TiBr4(g) → TiBr3* + Br*", "steps": [{"step": "TiBr4(g) → TiBr4*", "rev-vdW-DF2": [-2.52, 0.0, 3.6, 3.6, 3.5], "r²SCAN+rVV10": [-2.5, 0.0, 3.6, 3.6, 3.5], "optB88-vdW": [-2.49, 0.0, 3.6, 3.6, 3.5], "RPBE": [-0.67, 0.0, 3.6, 3.6, 3.5]}, {"step": "TiBr4* → TiBr3* + Br*", "rev-vdW-DF2": [-0.24, 0.13, 11.1, 11.4, 11.6], "r²SCAN+rVV10": [-0.33, 0.05, 12.0, 12.1, 12.2], "optB88-vdW": [-0.29, 0.08, 11.7, 11.8, 11.9], "RPBE": [-0.53, 0.0, 12.5, 12.5, 12.6], "bonds_at_the_saddle": "Ti–Br 3.24 Å", "log10_prefactor": 12.5}]}, {"dose": "SiH2I2", "sum": "TiBr3* + 6 SiH2I2(g) + Br* → TiSi2(s) + 4 SiBrI3(g) + 6 H2(g)", "steps": [{"step": "TiBr3* → TiBr2* + Br*", "rev-vdW-DF2": [0.45, 0.48, 7.5, 8.4, 9.0], "r²SCAN+rVV10": [0.52, 0.59, 6.3, 7.4, 8.1], "optB88-vdW": [0.43, 0.5, 7.3, 8.2, 8.9], "RPBE": [0.29, 0.53, 6.9, 7.9, 8.6], "bonds_at_the_saddle": "Ti–Br 3.28 Å", "log10_prefactor": 12.6}, {"step": "SiH2I2(g) → SiH2I2*", "times": "6", "rev-vdW-DF2": [-2.08, 0.0, 4.7, 4.6, 4.6], "r²SCAN+rVV10": [-2.03, 0.0, 4.7, 4.6, 4.6], "optB88-vdW": [-2.01, 0.0, 4.7, 4.6, 4.6], "RPBE": [-0.77, 0.0, 4.7, 4.6, 4.6]}, {"step": "TiBr2* → TiBr* + Br*", "rev-vdW-DF2": [1.06, 1.06, 2.0, 3.9, 5.2], "r²SCAN+rVV10": [0.96, 0.96, 3.3, 5.2, 6.4], "optB88-vdW": [1.02, 1.02, 2.7, 4.5, 5.7], "RPBE": [0.96, 0.96, 2.8, 4.6, 5.8], "bonds_at_the_saddle": "Ti–Br 3.99 Å", "log10_prefactor": 13.3}, {"step": "SiH2I2* → SiHI2* + H*", "times": "6", "rev-vdW-DF2": [-0.22, 0.27, 10.7, 11.1, 11.4], "r²SCAN+rVV10": [-0.12, 0.25, 11.0, 11.3, 11.6], "optB88-vdW": [-0.25, 0.31, 10.3, 10.8, 11.1], "RPBE": [-0.13, 0.17, 11.8, 12.1, 12.2], "bonds_at_the_saddle": "Si–H 1.98 Å", "log10_prefactor": 13.5}, {"step": "SiHI2* → SiHI* + I*", "times": "6", "note": "Its lowest proposed path had no saddle. Any further barrier is the height of a pose on that path over the lowest one.", "rev-vdW-DF2": [-0.09, 0.04, 12.0, 12.1, 12.1], "r²SCAN+rVV10": [-0.1, 0.03, 12.1, 12.1, 12.2], "optB88-vdW": [0.0, 0.06, 11.8, 11.8, 11.9], "RPBE": [0.01, 0.07, 11.7, 11.8, 11.9], "log10_prefactor": 12.4}, {"step": "SiHI* → SiI* + H*", "times": "4", "rev-vdW-DF2": [0.26, 0.44, 9.4, 10.1, 10.7], "r²SCAN+rVV10": [0.3, 0.5, 8.7, 9.6, 10.2], "optB88-vdW": [0.28, 0.47, 9.1, 9.9, 10.4], "RPBE": [0.29, 0.44, 9.4, 10.1, 10.6], "bonds_at_the_saddle": "Si–H 2.07 Å", "log10_prefactor": 14.0}, {"step": "SiHI* → SiH* + I*", "times": "2", "rev-vdW-DF2": [0.13, 0.24, 10.1, 10.5, 10.8], "r²SCAN+rVV10": [0.15, 0.27, 9.8, 10.2, 10.6], "optB88-vdW": [0.1, 0.19, 10.5, 10.9, 11.2], "RPBE": [0.17, 0.23, 10.2, 10.6, 10.9], "bonds_at_the_saddle": "Si–I 3.14 Å", "log10_prefactor": 12.6}, {"step": "TiBr* → Ti* + Br*", "rev-vdW-DF2": [1.04, 1.07, 1.0, 3.0, 4.4], "r²SCAN+rVV10": [1.15, 1.2, -0.4, 1.8, 3.4], "optB88-vdW": [1.02, 1.08, 0.9, 2.9, 4.3], "RPBE": [1.06, 1.17, -0.1, 2.1, 3.6], "bonds_at_the_saddle": "Ti–Br 5.14 Å", "log10_prefactor": 12.4}, {"step": "SiI* + Br* → SiBrI*", "times": "4", "rev-vdW-DF2": [-0.09, 0.06, 12.0, 12.1, 12.2], "r²SCAN+rVV10": [-0.08, 0.11, 11.4, 11.6, 11.7], "optB88-vdW": [-0.07, 0.05, 12.1, 12.2, 12.2], "RPBE": [-0.03, 0.13, 11.2, 11.4, 11.6], "bonds_at_the_saddle": "Br–Si 3.16 Å", "log10_prefactor": 12.6}, {"step": "SiBrI* + I* → SiBrI2*", "times": "4", "note": "Its lowest proposed path had no saddle. Any further barrier is the height of a pose on that path over the lowest one.", "rev-vdW-DF2": [0.23, 0.23, 10.4, 10.9, 11.2], "r²SCAN+rVV10": [0.15, 0.15, 11.1, 11.5, 11.8], "optB88-vdW": [0.17, 0.17, 10.9, 11.3, 11.6], "RPBE": [0.03, 0.03, 12.5, 12.5, 12.5], "log10_prefactor": 12.9}, {"step": "SiBrI2* + I* → SiBrI3*, with no saddle by assumption", "times": "4", "note": "Many starts of SiBrI3* fell apart as they relaxed on the learned potential PET-MAD, so the simulation lets it split and rejoin with no saddle, beside any path that has one. DFT didn't test that.", "reaction_energy_eV": {"rev-vdW-DF2": 0.84, "r²SCAN+rVV10": 0.88, "optB88-vdW": 0.74, "RPBE": 0.66}}, {"step": "SiBrI3* → SiBrI3(g)", "times": "4", "rev-vdW-DF2": [2.39, 2.39, -8.0, -3.7, -0.8], "r²SCAN+rVV10": [2.2, 2.2, -5.9, -2.0, 0.7], "optB88-vdW": [2.52, 2.52, -9.3, -4.8, -1.7], "RPBE": [0.85, 0.85, 8.4, 9.8, 10.8], "log10_prefactor": 17.3}, {"step": "SiH* → Si* + H*", "times": "2", "rev-vdW-DF2": [-0.08, 0.28, 10.8, 11.2, 11.5], "r²SCAN+rVV10": [-0.12, 0.32, 10.4, 10.9, 11.3], "optB88-vdW": [-0.01, 0.36, 9.9, 10.5, 10.9], "RPBE": [-0.06, 0.32, 10.3, 10.8, 11.2], "bonds_at_the_saddle": "Si–H 2.03 Å", "log10_prefactor": 13.7}, {"step": "2 H* → H2*", "times": "6", "rev-vdW-DF2": [0.11, 0.74, 6.3, 7.6, 8.5], "r²SCAN+rVV10": [0.14, 0.79, 5.8, 7.2, 8.2], "optB88-vdW": [0.07, 0.74, 6.3, 7.6, 8.6], "RPBE": [-0.01, 0.69, 6.8, 8.0, 8.9], "bonds_at_the_saddle": "H–H 1.36 Å", "log10_prefactor": 14.1}, {"step": "H2* → H2(g)", "times": "6", "rev-vdW-DF2": [0.38, 0.38, 11.3, 11.9, 12.2], "r²SCAN+rVV10": [0.42, 0.42, 10.9, 11.5, 12.0], "optB88-vdW": [0.36, 0.36, 11.6, 12.1, 12.4], "RPBE": [0.17, 0.17, 13.0, 13.1, 13.1], "log10_prefactor": 15.2}, {"step": "Ti* → Ti(s)", "reaction_energy_eV": {"rev-vdW-DF2": -1.12, "r²SCAN+rVV10": -0.99, "optB88-vdW": -1.12, "RPBE": -1.08}}, {"step": "1/2 Ti(s) + Si* → 1/2 TiSi2(s)", "times": "2", "reaction_energy_eV": {"rev-vdW-DF2": -1.04, "r²SCAN+rVV10": -1.15, "optB88-vdW": -0.98, "RPBE": -1.05}}]}]}, "competing_reactions": {"fastest_steps_of_each_reactant_and_ligand": {"TiBr4*": [{"step": "TiBr4* → TiBr3* + Br*", "values": "as above"}, {"step": "TiBr4* + Si* → TiBr3* + SiBr*", "rev-vdW-DF2": [0.0, 0.58, 6.0, 7.1, 7.8], "r²SCAN+rVV10": [0.0, 0.52, 6.6, 7.6, 8.3], "optB88-vdW": [-0.05, 0.55, 6.3, 7.3, 8.0], "RPBE": [-0.23, 0.41, 7.8, 8.5, 9.1], "bonds_at_the_saddle": "Ti–Br 3.29 Å, Br–Si 2.36 Å", "log10_prefactor": 12.2}, {"step": "TiBr4* + SiI3* → TiBr3* + SiBrI3*", "rev-vdW-DF2": [0.43, 1.15, 0.2, 2.4, 3.9], "r²SCAN+rVV10": [0.3, 1.0, 1.8, 3.7, 5.0], "optB88-vdW": [0.42, 1.12, 0.5, 2.6, 4.0], "RPBE": [-0.01, 0.88, 3.1, 4.7, 5.8], "bonds_at_the_saddle": "Ti–Br 3.69 Å, Br–Si 3.13 Å", "log10_prefactor": 12.4}, {"step": "TiBr4* → TiBr4(g)", "rev-vdW-DF2": [2.52, 2.52, -8.7, -4.2, -1.1], "r²SCAN+rVV10": [2.5, 2.5, -8.5, -4.0, -0.9], "optB88-vdW": [2.49, 2.49, -8.4, -3.9, -0.8], "RPBE": [0.67, 0.67, 11.1, 12.1, 12.8], "log10_prefactor": 18.0}], "SiH2I2*": [{"step": "SiH2I2* → SiH2I* + I*", "note": "Its lowest proposed path had no saddle. Any further barrier is the height of a pose on that path over the lowest one.", "rev-vdW-DF2": [-0.34, 0.08, 11.9, 12.1, 12.2], "r²SCAN+rVV10": [-0.32, 0.13, 11.3, 11.6, 11.8], "optB88-vdW": [-0.36, 0.0, 13.0, 12.9, 12.9], "RPBE": [-0.3, 0.04, 12.3, 12.4, 12.5], "log10_prefactor": 12.8}, {"step": "SiH2I2* → SiHI2* + H*", "values": "as above"}, {"step": "SiH2I2* → SiH2I2(g)", "rev-vdW-DF2": [2.08, 2.08, -4.6, -0.9, 1.7], "r²SCAN+rVV10": [2.03, 2.03, -4.1, -0.4, 2.1], "optB88-vdW": [2.01, 2.01, -3.9, -0.3, 2.2], "RPBE": [0.77, 0.77, 9.4, 10.7, 11.6], "log10_prefactor": 17.4}]}, "the_precursor_alone": {"about": "One dose and purge of the precursor on the clean face at 400 °C, in rev-vdW-DF2's simulation.", "gases_given_off_less_taken_up_per_nm2": {"TiBr4(g)": -1.7, "TiBr3(g)": 0.56}, "left_on_each_nm2": {"Br*": 1.7, "TiBr3*": 1.1, "Si*": 0.32}, "one_of_its_routes": "TiBr4(g) → TiBr3* + Br*", "steps": [{"step": "TiBr4(g) → TiBr4*", "values": "as above"}, {"step": "TiBr4* → TiBr3* + Br*", "values": "as above"}]}, "by_thermodynamics": {"about": "Each reactant's most favourable overall reaction by itself or with the film, whatever its rate, among the calculated solids and this network's gases, by rev-vdW-DF2's free energy at 300 °C.", "TiBr4": "none", "SiH2I2": {"reaction": "2 TiSi(s) + SiH2I2(g) → 3/2 TiSi2(s) + 1/2 TiI4(g) + H2(g)", "electronic energy, and free energy at 200, 300 and 400 °C with each gas at 1 bar, in eV": {"rev-vdW-DF2": [-0.52, -0.76, -0.81, -0.85], "r²SCAN+rVV10": [-0.37, -0.62, -0.66, -0.71], "optB88-vdW": [-0.37, -0.61, -0.66, -0.7], "RPBE": [-0.33, -0.58, -0.62, -0.67]}, "agreement": "The functionals agree on the sign at 300 °C, where they differ by up to 0.19 eV, or 28% of its mean size."}}, "decomposition_in_the_gas": {"method": "Single points in Gaussian bases in our DFT code, on PBE0-D3(BJ) structures, for the single steps that a search with the learned potential OrbMol-v2 found likeliest. Saddles have transition-state theory's rates, and bonds that break without one a ceiling, from rejoining at every collision. The rates are for 10 Pa of the vapour in 100 Pa of N2, and are forward ones alone, so less is lost where the products rejoin. Surfaces, chains and routes of several steps aren't counted, and can be far faster. Against 5 measured rates of silanes' and aluminium alkyls' eliminations at high pressure, the rates were off by a mean factor of 18.1 in ωB97M-V, 19.8 in PBE0-D3(BJ) and 86.0 in r²SCAN-D4. As free-energy barriers, in ωB97M-V, 8 differences between them of over 0.2 eV (0.68 on average) were 29% off, and 100% had the right sign. So ωB97M-V missed our pass mark (tenfold, with differences under 50% off and 85% right in sign). No transition metal's rate was checked, nor the slowing at low pressure. These rates aren't in the simulation.", "TiBr4": {"fastest_at_400_°C": "TiBr4 → TiBr3 + Br", "doubts": ["Some of these results are doubtful; see the notes after them."], "log10 of a ceiling on the calculated channels' forward rate per second at 200, 300 and 400 °C": {"ωB97M-V": [-13.8, -9.1, -5.9], "PBE0-D3(BJ)": [-16.9, -11.6, -7.9], "r²SCAN-D4": [-20.5, -14.4, -10.3], "ωB97M(2)": [-18.9, -13.2, -9.3], "CCSD(T)": [-18.2, -12.6, -8.8]}, "notes_on_the_results": {"doubts": ["ωB97M-V's energy of TiBr4 → TiBr3 + Br is 44 kJ/mol below CCSD(T)'s 334 (both electronic), so the main value is unsure."]}}, "SiH2I2": {"fastest_at_400_°C": "SiH2I2 → SiHI + HI", "log10 of the calculated channels' forward rate per second at 200, 300 and 400 °C": {"ωB97M-V": [-13.2, -8.7, -5.7], "PBE0-D3(BJ)": [-14.2, -9.5, -6.2], "r²SCAN-D4": [-14.1, -9.3, -6.1], "ωB97M(2)": [-13.8, -9.3, -6.1], "CCSD(T)": [-13.5, -9.0, -5.8]}}}}, "simulated_growth": {"about": "Simulated every 25 °C. Growth is the metal's atoms a nm² in the last cycle, and counts from 0.15. It's unlimited, as in chemical vapour deposition, if it's over 30 or if a dose of the precursor by itself still deposits over a quarter as much after 200 to 1,900 s of it, on the shared steps, which lack any traps or routes that this cycle's add. That deposit may then still be changing, by tenfold or more. What one reactant deposits otherwise is named at about that share, and etching is a net loss of the metal. Such rates assume an endless supply of gas. Self-limited growth needn't be saturated, since the cycle may clear the residues that stop a reactant by itself. A window is where growth is self-limited, the metal's share of the deposit is within 9 at.% of the film's, the precursor doesn't go on depositing with its residues, and no foreign solid is named. One is named only if it's favoured at the end of every dose (in unlimited growth, of the precursor's), among the elements and the incomplete set of compounds, nearly all binary, that were calculated. The face also has to hold over one atom a nm² of each of its foreign elements, even if only in whole ligands, so a solid may be favoured within a window too. Of several, the one that gains most for each of its atoms is named, though another may be more stable. All four functionals put every checked deposition from a halide, a carbonyl or RuO4 too far uphill, by about half of its enthalpy's mean size, so a lack of growth, or etching, may be false even where they agree.", "rev-vdW-DF2": {"°C": [100, 150, 200, 250, 300, 350, 400], "Ti in a cycle": [0, 0, 0, 0, 0, 0], "Si in a cycle": [0, 0, 0, 0, 0], "Ti from the precursor alone": [0, 0, 0, 0, 0, 0, -0.0094], "at_400_°C_where_the_cycles_give_no_growth": {"most_limiting_step": "SiH2I* + H* → SiH3I*, in the dose and purge of SiH2I2. Its barrier on the bare face is 0.14 eV. Made ten times faster both ways, it raises the growth a few cycles later from 0.092 to 0.88, the most of 39 tried that pile up no residue. Over the last 20 of 200 more cycles the mean growth is 0.88 with that haste, and 0.092 without."}}, "r²SCAN+rVV10": {"outcomes": {"50 to 500 °C": "no growth of TiSi", "525 °C": "no growth of TiSi; a dose converts or removes nearly all of the main solid within reach, so the amounts may depend on that assumed depth", "550 to 650 °C": "etching; a dose converts or removes nearly all of the main solid within reach, so the amounts may depend on that assumed depth"}, "°C": [100, 150, 200, 250, 300, 350, 400], "Ti in a cycle": [0, 0, 0, 0, 0, 0, 0], "Si in a cycle": [0, 0, 0, 0, 0, 0, 0], "Ti from the precursor alone": [0, 0, 0, 0, 0, -0.008, -0.037], "at_400_°C_where_the_cycles_give_no_growth": {"left_on_each_nm2": {"Br*": 3.8}, "most_limiting_step": "SiH2I* + H* → SiH3I*, in the dose and purge of SiH2I2. Its barrier on the bare face is 0.14 eV. Made ten times faster both ways, it raises the growth a few cycles later from -1.1e-06 to 0.029, the most of 58 tried that pile up no residue. Over the last 20 of 200 more cycles the mean growth is 0.029 with that haste, and -1.1e-06 without."}}, "optB88-vdW": {"outcomes": {"50 to 375 °C": "no growth of TiSi", "400 to 450 °C": "self-limited growth, off the film's composition", "475 °C": "self-limited growth, off the film's composition; a dose converts or removes nearly all of the main solid within reach, so the amounts may depend on that assumed depth", "500 to 525 °C": "no growth of TiSi; a dose converts or removes nearly all of the main solid within reach, so the amounts may depend on that assumed depth", "550 to 650 °C": "etching; a dose converts or removes nearly all of the main solid within reach, so the amounts may depend on that assumed depth"}, "°C": [100, 150, 200, 250, 300, 350, 400], "Ti in a cycle": [0, 0, 0, 0, 0, 0.011], "Si in a cycle": [0, 0, 0, 0, 0, 0.022], "Ti from the precursor alone": [0, 0, 0, 0, 0, 0, -0.019], "at_375_°C_where_the_cycles_give_no_growth": {"left_on_each_nm2": {"TiBr3*": 2.0, "TiBr2*": 0.14, "Br*": 0.067}, "most_limiting_step": "SiH2I* + H* → SiH3I*, in the dose and purge of SiH2I2. Its barrier on the bare face is 0.16 eV. Made ten times faster both ways, it raises the growth a few cycles later from 0.063 to 0.47, the most of 42 tried that pile up no residue. Over the last 20 of 200 more cycles the mean growth is 0.47 with that haste, and 0.063 without."}}, "RPBE": {"outcomes": {"50 to 375 °C": "no growth of TiSi", "400 to 425 °C": "no growth of TiSi; a dose converts or removes nearly all of the main solid within reach, so the amounts may depend on that assumed depth", "450 to 650 °C": "etching; a dose converts or removes nearly all of the main solid within reach, so the amounts may depend on that assumed depth"}, "°C": [100, 150, 200, 250, 300, 350, 400], "Ti in a cycle": [0, 0, 0, 0, 0, 0, 0], "Si in a cycle": [0, 0, 0, 0, 0, 0, 0], "Ti from the precursor alone": [0, 0, 0, 0, 0, -0.051, "etches all within reach"]}, "rev-vdW-DF2, if every adsorbate crowds every other": {"50 to 550 °C": "no growth of TiSi", "575 to 650 °C": "etching; a dose converts or removes nearly all of the main solid within reach, so the amounts may depend on that assumed depth"}}, "one_simulated_cycle": {"about": "Only the largest amounts are given.", "doses": [{"dose": "TiBr4", "gases_given_off_less_taken_up": {"TiBr4(g)": -1.7, "TiBr3(g)": 1.5, "SiBr2(g)": 0.45}, "left_after_its_purge": {"TiBr3*": 1.2, "Br*": 1.1}, "change_in_solids": {"TiSi2(s)": -0.3, "TiSi(s)": 0.21}}, {"dose": "SiH2I2", "gases_given_off_less_taken_up": {"SiH2I2(g)": -11000, "SiI2(g)": 11000, "H2(g)": 11000, "SiH3I(g)": 230, "SiHI3(g)": 180, "I2(g)": 13, "HI(g)": 13}, "left_after_its_purge": {"TiBr3*": 0.96, "Br*": 0.26}, "change_in_solids": {"TiSi2(s)": 0.49, "TiSi(s)": -0.21}}]}, "simulated_window_up_to_400_°C": {"rev-vdW-DF2": "none", "r²SCAN+rVV10": "none", "optB88-vdW": "none", "RPBE": "none", "agreement": "No functional has one.", "rev-vdW-DF2, if every adsorbate crowds every other": "none", "rev-vdW-DF2, if a metal atom can join or leave the film with one halogen, as at a kink": "none", "self-limited growth, without the window's other conditions": {"rev-vdW-DF2": "none", "r²SCAN+rVV10": "none", "optB88-vdW": "400 °C", "RPBE": "none"}}}